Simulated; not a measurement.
{"step": "Ni(CH2CHCH2)(Cp)* → Ni(Cp)* + CH2CHCH2*", "covered_by": "Ni*, 24 in the cell, or 22.9 a nm²", "abbreviations": {"Cp": "cyclopentadienyl, C5H5"}, "face": "δ-Ni₂Si(100)", "about": "Part of a network of reactions for the thermal atomic layer deposition of Ni2Si on itself. The slab was cut from the crystal at rev-vdW-DF2's lattice (a = 5.016, b = 3.715, c = 7.040 Å), and is 6.9 Å thick, with its lowest 44% of atoms held and Ni outermost. In rev-vdW-DF2 it had the lowest surface energy, by only 1 to 3%, of 57 endings of 9 low-index faces that aren't polar, each in its smallest cell, at chemical potentials midway between those of the film's equilibria with its two neighbouring solids. In rev-vdW-DF2's tests of this slab with Cl, CO and an adatom, a finer k-mesh than the energies' moved an energy of adsorption by up to 0.007 eV (0.5%), a wider cell (where the site was the same) by 0.009 eV (0.7%), and more held layers by 0.07 eV (5.0%), where the percentages are of those energies' mean size. The film is taken to be this form of the crystal, though it may grow in another, or be amorphous.", "method": "Plane-wave PAW DFT in our DFT code. rev-vdW-DF2 made the structures and vibrations, from starts that learned potentials proposed, and r²SCAN+rVV10, optB88-vdW and RPBE are single points on those structures. optB88-vdW is close kin to rev-vdW-DF2, so their agreement shows little. RPBE has no dispersion, so it binds large fragments too weakly, to the slab and to each other. A star marks what is adsorbed. Energies are electronic, with no zero-point energy unless they say so. PET-MAD ran with D3 dispersion. The slab is Ni48Si24, with its lowest 32 atoms held, in a cell of 1.05 nm² by 25 Å, with a dipole correction. Its k-mesh is 2×2 shifted for structures and 3×3 for energies, which are extrapolated from a Gaussian smearing of 0.2 eV. Each energy had a search for lower electronic states. rev-vdW-DF2's also tested for a magnet, and the other methods have spin only where it found one. In a bond or a structure the slab's atoms are marked (s) and the layer's (l), and z is from the slab's highest atom under the layer alone. Atoms count as bonded within 1.22 times the sum of their covalent radii plus 0.1 Å, and hollows of different stacking aren't told apart. Wavenumbers are with the slab held still, so by the reduced mass the stretch of a bond to one of its atoms is too low, by up to about half where that atom is much the lighter. The layer is held still too, so the stretch of a heavy atom's bond to one of its light atoms can be several times too low. The layer serves as the surface. Its atoms stay near their places in the lowest arrangement found in which all touch the slab, and none of the slab's moves by over about 1.8 Å. Each energy is taken against that layer alone. Whatever the equation names is added to the whole layer. Whether such a layer would form, or last at a process's temperature, isn't tested here. Each reactant and product is at its lowest found, in a cell of its own with the whole layer.", "the_layer_alone_in_rev-vdW-DF2": {"copies_by_their_bonds": {"Ni to 1 Ni": 8, "Ni to 3 Ni and 2 Si": 4, "Ni to 3 Ni": 4, "Ni to 1 Ni and 1 Si": 4, "Ni to 4 Ni and 1 Si": 4}, "contacts_of_bonding_length_between_copies": {"Ni–Ni": 72}}, "search": "The learned potential PET-MAD began 32 scans, and refined the lowest. DFT tried 2 of its lowest paths, and a lower one may exist. Moves between sites are taken to be faster than the step.", "known_errors": ["Against 15 barriers of small molecules on Ru, Rh, Ir and NiAl, derived from measurements (three are those of functionals that match molecular beams, one of them RPBE), the mean absolute error was 0.41 eV (46% of the mean size) in rev-vdW-DF2, 0.50 (55%) in r²SCAN+rVV10, 0.35 (39%) in optB88-vdW and 0.16 (18%) in RPBE. On average rev-vdW-DF2 put the 7 from the gas 0.56 eV (77%) too low, the 5 splittings on the surface 0.29 eV (31%) too low and the 3 recombinations 0.28 eV (22%) too high. In rev-vdW-DF2, 29 differences between them of over 0.2 eV (0.87 on average) were 58% off, and 86% had the right sign. So rev-vdW-DF2 missed our pass mark (0.2 eV and 25%, with differences under 50% off and 85% right in sign). RPBE met it. Trends between faces are barely tested. No measured case had a halogen, a precursor or a large ligand, or was on Mo or a silicide.", "In all 26 whole reactions that were checked against tabulated enthalpies (of metal halides, carbonyls and RuO₄), all four methods put the way from the gaseous precursor to the film too far uphill, by a mean 1.6 to 1.9 eV a molecule (47% to 57% of the mean size). Their spread doesn't show this error, and how it's shared among the steps is unknown.", "That check is of clean faces. Among spectators only two values were checked, water's binding among O on Ru and CO's barrier to burning among O on Rh (with 0.44 of a layer, against the measured 0.5), and the mean absolute error was 0.18 eV (20% of the mean size) in rev-vdW-DF2, 0.33 (37%) in r²SCAN+rVV10, 0.18 (21%) in optB88-vdW and 0.27 (30%) in RPBE. These are too few for a pass.", "A lower arrangement may exist. A fragment that is no step's reactant has seldom had such a start.", "Of 161 random states and tops on covered faces, a search twice as long from another seed found one lower by over 0.1 eV for 29 (18%), by 1.12 eV at most, and only a higher one for 25. It found one for 1 of the 2 that had none.", "In 14 random cases with no spin in the narrower cells, VASP's r²SCAN+rVV10 gave the saddles' heights over their two ends within 0.008 eV of this program's on average (1.0% of their mean size), and 0.04 eV at worst."], "outcome": "In DFT a rough band between a minimum of the reactants and one of the products showed no saddle above both, so the top is the highest minimum on it.", "top_above_the_reactants_eV": {"covered": {"rev-vdW-DF2": 0.29, "r²SCAN+rVV10": 0.35, "optB88-vdW": 0.24, "RPBE": 0.26, "range": "0.11 eV, 39% of their mean size (0.11 eV without RPBE)"}, "clean": {"rev-vdW-DF2": 0.18, "r²SCAN+rVV10": 0.22, "optB88-vdW": 0.14, "RPBE": 0.14}}, "top_above_the_free_molecule_eV": {"covered": {"rev-vdW-DF2": -3.68, "r²SCAN+rVV10": -3.69, "optB88-vdW": -3.6, "RPBE": -1.39, "range": "2.30 eV, 74% of their mean size (0.09 eV without RPBE)", "signs": "agree"}, "clean": {"rev-vdW-DF2": -3.07, "r²SCAN+rVV10": -3.35, "optB88-vdW": -2.96, "RPBE": -1.15}}, "rise_of_the_top_from_the_clean_face_eV": {"rev-vdW-DF2": -0.6, "r²SCAN+rVV10": -0.35, "optB88-vdW": -0.64, "RPBE": -0.24, "range": "0.40 eV, 87% of their mean size (0.29 eV without RPBE)", "signs": "agree"}, "rates": {"about": "By transition-state theory, at kT/h over the highest in free energy of the top and the two sides, with no tunnelling, diffusion or count of equivalent paths. Where two fragments meet, a constant is per site, and is to be multiplied by both coverages. The adsorbate's atoms vibrate harmonically on a rigid slab, with imaginary modes and those under 50 cm⁻¹ raised to that, which understates the entropy of what is loosely bound. They leave out the layer's own vibrations and the entropy of its arrangements. The products apart have no energy here, so no rise to them is counted.", "°C": [200, 300, 400], "forward": {"rev-vdW-DF2_zero_point_change_to_the_top_eV": 0.05, "rev-vdW-DF2_prefactor_over_the_top_at_300_°C_per_s": "2.1e+13", "log10_rate_constant_per_s": {"rev-vdW-DF2": [9.5, 10.3, 10.8], "r²SCAN+rVV10": [8.9, 9.8, 10.4], "optB88-vdW": [10.1, 10.8, 11.2], "RPBE": [9.9, 10.5, 11.0], "range": [1.2, 1.0, 0.8], "range_without_RPBE": [1.2, 1.0, 0.8]}}, "from_the_gas": {"about": "Of an ideal gas that is trapped at every collision, and then either leaves or takes this step, on 15 sites a nm².", "collisions_per_site_and_s_at_10_Pa": [6300.0, 5700.0, 5300.0], "log10_chance_per_collision": {"rev-vdW-DF2": [0.0, 0.0, 0.0], "r²SCAN+rVV10": [0.0, 0.0, 0.0], "optB88-vdW": [0.0, 0.0, 0.0], "RPBE": [0.0, 0.0, 0.0], "range": [0.0, 0.0, 0.0], "range_without_RPBE": [0.0, 0.0, 0.0]}}}, "in_rev-vdW-DF2": {"apart": {"Ni(CH2CHCH2)(Cp)*": "Ni to 5 Ni; C to 2 Ni (×2); C to 1 Ni (×5)"}, "along_the_path": {"before": {"eV_against_the_top_on_the_structures_mesh": 0.0, "parting_Ni1–C7_Å": 2.22, "bonded": "Ni to 6 Ni; C to 1 Ni (×6); C to 2 Ni (×2)"}, "top": {"eV_against_the_top_on_the_structures_mesh": 0.0, "parting_Ni1–C7_Å": 2.22, "bonded": "Ni to 6 Ni; C to 1 Ni (×6); C to 2 Ni (×2)"}, "after": {"eV_against_the_top_on_the_structures_mesh": -0.11, "parting_Ni1–C7_Å": 3.26, "bonded": "Ni to 6 Ni; C to 1 Ni (×6); C to 2 Ni"}}, "at_the_top": {"bonds_to_the_slab_Å": {"Ni1–Ni(l)": [2.36, 2.38, 2.42, 2.44, 2.47, 2.51], "C2–Ni(l)": [2.01], "C5–Ni(l)": [2.02], "C7–Ni(l)": [2.08], "C10–Ni(l)": [2.0], "C12–Ni(l)": [2.1, 2.21], "C14–Ni(l)": [2.32], "C16–Ni(l)": [2.13, 2.35], "C18–Ni(l)": [1.98]}, "own_bonds_Å": {"C2–C5": 1.41, "Ni1–C7": 2.22, "C5–C7": 1.47, "C10–C12": 1.45, "Ni1–C14": 1.99, "C12–C14": 1.49, "C14–C16": 1.5, "C10–C18": 1.47, "C16–C18": 1.46}, "bader_charge_e": -0.6, "bader_charges_e": {"Ni1": 0.2, "C2": -0.12, "C5": -0.09, "C7": -0.22, "C10": -0.11, "C12": -0.17, "C14": -0.17, "C16": -0.15, "C18": -0.12}, "work_function_eV": {"the_layer_alone": 4.95, "with_it": 4.03}, "moment_of_the_cell_μB": {"the_layer_alone": 10.81, "with_it": 7.06}, "wavenumbers_cm-1": "68 86 101 119 144 165 173 184 197 284 294 334 335 344 386 426 481 537 546 671 685 721 736 743 753 822 836 864 882 884 915 932 951 952 996 1016 1048 1153 1174 1209 1218 1243 1300 1308 1320 1390 1470 2827 2872 2940 3005 3018 3023 3028 3048 3066 3113", "structure_Å": "Ni1 0.00 0.00 2.95; C2 0.51 4.25 4.34; H3 1.31 4.90 4.70; H4 -0.51 4.64 4.43; C5 0.70 2.86 4.25; H6 1.70 2.45 4.45; C7 -0.38 1.90 4.04; H8 -1.39 2.29 4.27; H9 -0.21 0.98 4.65; C10 -2.22 -3.41 4.08; H11 -2.48 -4.34 4.58; C12 -0.86 -2.91 3.96; H13 -0.01 -3.42 4.42; C14 -0.92 -1.42 3.99; H15 -0.33 -1.01 4.84; C16 -2.37 -1.04 3.96; H17 -2.70 -0.14 4.51; C18 -3.15 -2.27 4.08; H19 -4.09 -2.32 4.64; Ni(l) -0.29 -0.23 0.54; Ni(l) 1.27 1.45 1.34; Ni(l) 1.89 -0.76 1.72; Ni(l) -0.94 1.96 2.04; Ni(l) -2.32 0.02 2.11; Ni(l) 0.13 -2.26 2.10; Ni(l) 0.74 3.70 2.42; Ni(l) -1.52 -4.02 2.31; Ni(l) -3.94 -1.72 2.36"}}, "notes": ["On the clean face, the saddle's mode hardly changes the reacting Ni–C distance, so it's mainly another motion, such as a turn, a slide or an approach to the slab."], "doubts": ["Some of these results are doubtful; see the notes after them."], "notes_on_the_results": {"doubts": ["Ni(CH2CHCH2)(Cp)* has a moment in r²SCAN+rVV10 that differs from rev-vdW-DF2's by over 2 μB, so that energy may include the slab's own magnetism.", "Ni(CH2CHCH2)(Cp)* has a ring that lies on the surface, and holds its Ni by only one carbon, so it's well on the way to splitting.", "In rev-vdW-DF2 2 of 6 starts of Ni(CH2CHCH2)(Cp)* didn't stay as they were. The lowest of those became Ni(Cp)* + CH2CHCH2*, 0.17 eV above the given state, which may be short-lived.", "Ni(CH2CHCH2)(Cp)* on the clean face has a ring that lies on the slab, and holds its Ni by only one carbon, so it's well on the way to splitting.", "The top has a moment in r²SCAN+rVV10 that differs from rev-vdW-DF2's by over 2 μB, so that energy may include the slab's own magnetism.", "The top had the program's warning on its electronic state: unconfirmed state.", "The layer alone has a moment in r²SCAN+rVV10 that differs from rev-vdW-DF2's by over 2 μB, so that energy may include the slab's own magnetism."]}, "run_times": ["a search for a fragment's layers with the learned potential PET-MAD (97 atoms): 2,556 s on 16 vCPUs (AMD EPYC).", "anneals by molecular dynamics, and relaxations with a learned potential, and not DFT (96 atoms): 114 s on one shared H100.", "relaxations with a learned potential, and not DFT (96 atoms): 1 s on one shared H100.", "rev-vdW-DF2 relaxation of a slab in our DFT code, 5 runs (96 atoms): 223 to 462 s each on 16 vCPUs (AMD EPYC).", "rev-vdW-DF2 single point on a slab in our DFT code, with a search for lower electronic states, 3 runs (96 atoms): 377 to 910 s each on 16 vCPUs (AMD EPYC, Intel Xeon).", "a search for a fragment's poses with the learned potential PET-MAD (115 atoms): 1,874 s on 16 vCPUs (AMD EPYC).", "a search for a step's saddles with the learned potential PET-MAD (115 atoms): 2,507 s on 16 vCPUs (AMD EPYC).", "rev-vdW-DF2 search for a saddle and its ends in our DFT code, with the learned potential PET-MAD choosing the steps (115 atoms): 7,642 s on 16 vCPUs (Intel Xeon).", "r²SCAN+rVV10 single point on a slab in our DFT code, with a search for lower electronic states (96 atoms): 1,243 s on 16 vCPUs (Intel Xeon).", "optB88-vdW single point on a slab in our DFT code, with a search for lower electronic states (96 atoms): 943 s on 16 vCPUs (Intel Xeon).", "RPBE single point on a slab in our DFT code, with a search for lower electronic states (96 atoms): 274 s on 16 vCPUs (AMD EPYC).", "rev-vdW-DF2 single point on a slab in our DFT code, with a search for lower electronic states (115 atoms): 709 s on 32 vCPUs (Intel Xeon).", "r²SCAN+rVV10 single point on a slab in our DFT code, with a search for lower electronic states (115 atoms): 1,403 s on 32 vCPUs (Intel Xeon).", "optB88-vdW single point on a slab in our DFT code, with a search for lower electronic states (115 atoms): 327 s on 32 vCPUs (Intel Xeon).", "RPBE single point on a slab in our DFT code, with a search for lower electronic states (115 atoms): 404 s on 32 vCPUs (Intel Xeon).", "rev-vdW-DF2 force constants of an adsorbate by finite differences in our DFT code, 4 runs (115 atoms): 919 to 2,636 s each on 16 vCPUs (AMD EPYC, Intel Xeon)."]}